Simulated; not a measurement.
{"material": "amorphous SiO₂/largely crystalline HfO₂ with an oxide layer of 50% Sc and 50% V", "family": "dipole layers between amorphous silica and largely crystalline hafnia", "design": {"dopant": "Sc", "codopant": "V", "share": 50}, "added_cations_1e14_per_cm2": {"Sc": 3.63, "V": 3.63}, "method": "Learned potentials made this structure. NEP89 quenched the two films, and PET-MAD relaxed them, and then, with every mass set to 25 u, melted the middle of the stack at 5000 K, held it at 3200 K for 4.5 ps, cooled it to 1400 K in 9 ps and then to 100 K, and relaxed it. r²SCAN at 500 eV (PAW, Γ point, dipole correction) then relaxed it for up to 12 steps, towards 0.12 eV/Å. Atoms tagged 0 stayed where the potentials put them, and those tagged 2 moved as one body. The undoped stacks' and crystalline oxides' values were calculated beforehand in the DFT code, with the same PAW files. A threshold shift is the vacuum step of a blank, which is the same stack with a layer of HfO₂, less this stack's.", "check_against_measurements": "This method missed its check: for six elements, differences between mean shifts were 0.32 V off, where 0.25 was allowed and predicting no change gives 0.44. That supports a large change's direction, and not its size. The other quantities are unchecked. Measured with Sc alone, in other stacks: −0.05 V for a whole film of its oxide, with fixed charge taken out (Adachi et al., ECS Transactions 11(4), 157, 2007). No measured shift was compared for V.", "limits": "There is no silicon channel, gate metal or fixed charge, and the layer was put at the interface by hand. The potentials have no explicit long-range electrostatics. PET-MAD's energies favour large dipoles more than r²SCAN's do, so it probably exaggerates differences between layers. The slab's free faces can set its gap. The melt's height is fixed by an assumed volume for each oxide, which the added thickness mostly repeats.", "note": "This is one small glass. Its step scatters from glass to glass by 0.6 to 1.2 V, depending on the layer, so only the mean of many is a prediction. A state's shares are as the DFT code divides it among the atoms, and another division would give other shares.", "zero_of_the_shifts": "The blank only adds HfO₂ to HfO₂, which should shift nothing, yet its vacuum step lies 0.26 ± 0.05 V from that of the stack with no layer, for an unknown cause. So the zero of these shifts is unsure by about that much, and those from the blank were mostly more negative than the measured ones. This layer's mean shift is negative from the blank and positive from the stack with no layer, so the calculation doesn't show which way it moves a threshold.", "threshold_shift_of_all_cells_V": {"mean": -0.174, "standard_error": 0.071, "cells": 126, "mean_from_the_stack_with_no_layer": 0.092}, "r2SCAN": {"vacuum_step_hafnia_less_silica_eV": -2.293, "slab_gap_eV": 2.683, "highest_filled_state_shares": {"O": 0.94, "Si": 0.01, "Hf": 0.01, "Sc": 0.01, "V": 0.03}, "lowest_empty_state_shares": {"O": 0.19, "Si": 0.0, "Hf": 0.01, "Sc": 0.03, "V": 0.77}, "threshold_shift_V": 0.397, "largest_force_left_eV_per_angstrom": 0.062, "dopants": {"Sc": {"effective_coordination_number": 4.91, "oxygen_bond_angstrom": 2.084, "share_of_its_oxygens_on_Si": 0.17, "share_of_its_oxygens_on_Hf": 0.56}, "V": {"effective_coordination_number": 3.56, "oxygen_bond_angstrom": 1.715, "share_of_its_oxygens_on_Si": 0.19, "share_of_its_oxygens_on_Hf": 0.38}}, "Si_O_Si_bridges": 45, "oxygens_on_one_Si": 6, "O_O_bonds": 0}, "structure_from_the_learned_potentials": {"cell_angstrom": [10.5, 10.5, 29.0], "elements": "O O O O Si Si O Si Si Si Si O O Si O O O O Si O O O Si O O O Si Si O Si Si Si Si O O O O Si O O O Si O Si O O O O Si O O O O O O Si Si O Si O O O O O Si O O O O Si O O Hf O O O O O O O O O O O O O O Hf O Hf O Hf O O Hf O O O O O Hf Hf O Hf O O O O O Hf O Hf Hf Hf O Hf O Hf O Hf O O O O O O Hf Hf Hf O Hf O O O Hf Hf Hf O O O O Hf Hf O O O O O Sc V O Sc O O V O O V O O V Sc O O O Sc O O", "tags": "111001101011111101001001001001000101011101111011100000110100111010100101112111121122211222112212121121212222222112221212121211122212112121121112111111111111111111111111", "positions_angstrom": [[1.288, 4.319, 11.117], [8.462, 7.572, 15.265], [10.371, 6.041, 12.421], [1.158, 9.436, 7.104], [10.282, 9.322, 7.911], [6.303, 5.526, 12.357], [3.345, 10.338, 12.444], [3.871, 9.848, 6.419], [0.363, 4.492, 12.49], [7.702, 5.45, 6.37], [3.781, 0.25, 9.296], [3.954, 6.692, 10.323], [0.924, 6.672, 10.075], [7.669, 6.115, 15.112], [4.762, 8.154, 12.261], [9.566, 3.552, 12.387], [6.388, 6.367, 6.171], [0.634, 0.508, 11.734], [8.786, 3.986, 8.763], [4.925, 8.612, 6.249], [10.265, 4.542, 9.0], [4.45, 1.598, 8.74], [5.206, 7.167, 6.932], [8.658, 9.96, 11.29], [5.641, 7.363, 8.497], [8.546, 9.056, 5.331], [3.888, 6.847, 11.928], [4.771, 2.083, 7.227], [7.656, 3.997, 5.636], [1.11, 5.104, 9.672], [1.164, 9.407, 5.493], [3.706, 4.853, 7.827], [9.131, 0.048, 5.734], [4.961, 4.859, 8.894], [3.899, 6.18, 6.891], [8.151, 3.447, 10.14], [9.299, 10.493, 7.363], [8.131, 3.195, 11.746], [6.141, 10.28, 12.449], [7.516, 9.805, 16.44], [9.624, 7.906, 7.45], [10.261, 9.812, 11.065], [2.341, 6.924, 12.284], [7.713, 0.127, 12.428], [4.77, 9.93, 10.275], [0.422, 7.996, 5.085], [2.542, 0.8, 10.17], [6.496, 6.127, 10.82], [5.36, 6.255, 9.644], [3.931, 3.467, 6.995], [6.352, 2.299, 7.095], [4.395, 0.877, 6.184], [0.125, 0.099, 5.027], [2.744, 9.601, 5.234], [8.33, 10.125, 13.86], [2.239, 0.893, 11.782], [9.46, 7.758, 5.815], [0.27, 8.524, 11.878], [7.792, 2.586, 6.441], [8.871, 6.288, 5.594], [6.886, 4.029, 12.339], [7.832, 1.696, 12.191], [7.031, 6.243, 13.611], [8.246, 1.367, 5.452], [4.738, 9.707, 11.883], [8.867, 2.793, 7.652], [2.495, 2.237, 12.608], [2.251, 5.004, 8.526], [7.91, 5.144, 7.976], [0.856, 7.072, 11.653], [3.472, 9.816, 8.007], [10.497, 9.551, 9.485], [1.824, 2.549, 18.596], [0.773, 7.827, 18.265], [1.425, 9.531, 23.97], [3.256, 7.895, 18.436], [0.383, 2.442, 20.047], [8.559, 4.136, 18.165], [3.278, 4.192, 18.162], [6.668, 6.033, 23.973], [6.008, 7.706, 18.405], [5.815, 0.971, 18.124], [1.74, 7.781, 22.153], [9.483, 9.536, 23.92], [9.479, 6.04, 23.928], [0.66, 0.756, 18.086], [8.368, 2.608, 20.328], [5.52, 0.783, 23.541], [4.27, 4.29, 21.96], [8.112, 6.036, 22.451], [5.658, 9.603, 19.963], [4.607, 7.758, 19.883], [4.27, 0.783, 21.955], [6.996, 4.285, 22.157], [7.098, 6.03, 18.458], [6.994, 0.784, 22.157], [3.132, 5.974, 20.191], [4.226, 6.043, 23.918], [5.683, 5.928, 20.002], [8.326, 0.832, 18.443], [5.524, 4.285, 23.545], [4.549, 0.814, 19.897], [6.994, 7.785, 22.159], [4.51, 4.262, 19.835], [1.743, 0.783, 22.153], [9.522, 0.785, 21.967], [9.482, 2.534, 23.922], [6.669, 9.535, 23.973], [1.74, 4.287, 22.147], [2.858, 9.532, 22.437], [4.227, 9.536, 23.91], [9.75, 0.742, 19.845], [1.904, 9.515, 18.596], [0.277, 0.783, 23.548], [9.521, 4.287, 21.968], [5.52, 7.784, 23.546], [0.391, 9.568, 20.024], [0.278, 4.284, 23.549], [8.765, 4.96, 15.302], [0.275, 7.782, 23.551], [3.118, 9.62, 20.298], [1.424, 6.03, 23.971], [8.351, 9.493, 20.247], [1.425, 2.537, 23.964], [5.699, 2.536, 20.153], [3.129, 2.582, 20.282], [7.14, 2.515, 18.715], [2.86, 6.034, 22.44], [8.11, 9.535, 22.449], [4.227, 2.535, 23.909], [9.784, 4.318, 19.893], [6.668, 2.534, 23.969], [1.374, 2.653, 16.531], [1.154, 1.056, 14.677], [8.112, 2.534, 22.448], [9.79, 7.78, 19.784], [2.859, 2.536, 22.435], [3.204, 0.888, 18.358], [10.13, 9.84, 16.023], [9.522, 7.782, 21.967], [8.363, 5.94, 20.2], [1.871, 6.099, 18.435], [7.133, 9.471, 18.492], [4.269, 7.783, 21.957], [5.101, 9.267, 16.734], [1.547, 7.204, 14.61], [3.998, 8.101, 14.751], [9.447, 2.064, 15.916], [4.316, 0.639, 16.682], [3.754, 8.27, 16.301], [6.539, 5.881, 16.302], [4.512, 4.474, 16.432], [0.802, 5.604, 16.5], [0.71, 4.264, 18.438], [0.308, 1.112, 16.082], [4.215, 2.421, 15.817], [5.912, 4.155, 18.163], [1.905, 5.787, 15.187], [1.063, 4.336, 13.976], [0.408, 6.076, 20.02], [8.645, 9.294, 15.362], [9.964, 4.03, 16.492], [3.216, 6.36, 16.579], [3.354, 4.634, 14.837], [8.44, 7.742, 18.286], [2.513, 2.779, 14.488], [4.693, 5.6, 12.603], [2.617, 9.647, 16.544]]}, "structure_after_r2SCAN": {"cell_angstrom": [10.5, 10.5, 29.0], "elements": "O O O O Si Si O Si Si Si Si O O Si O O O O Si O O O Si O O O Si Si O Si Si Si Si O O O O Si O O O Si O Si O O O O Si O O O O O O Si Si O Si O O O O O Si O O O O Si O O Hf O O O O O O O O O O O O O O Hf O Hf O Hf O O Hf O O O O O Hf Hf O Hf O O O O O Hf O Hf Hf Hf O Hf O Hf O Hf O O O O O O Hf Hf Hf O Hf O O O Hf Hf Hf O O O O Hf Hf O O O O O Sc V O Sc O O V O O V O O V Sc O O O Sc O O", "tags": "111001101011111101001001001001000101011101111011100000110100111010100101112111121122211222112212121121212222222112221212121211122212112121121112111111111111111111111111", "positions_angstrom": [[1.258, 4.358, 11.11], [8.307, 7.58, 15.241], [10.213, 6.039, 12.299], [1.158, 9.436, 7.104], [10.282, 9.322, 7.911], [6.178, 5.556, 12.334], [3.241, 10.348, 12.419], [3.871, 9.848, 6.419], [0.227, 4.504, 12.398], [7.702, 5.45, 6.37], [3.752, 0.26, 9.284], [3.876, 6.745, 10.295], [0.875, 6.696, 10.026], [7.457, 6.154, 15.081], [4.636, 8.156, 12.286], [9.48, 3.508, 12.299], [6.388, 6.367, 6.171], [0.547, 0.503, 11.695], [8.786, 3.986, 8.763], [4.925, 8.612, 6.249], [10.259, 4.522, 9.016], [4.45, 1.598, 8.74], [5.206, 7.167, 6.932], [8.555, 9.997, 11.258], [5.641, 7.363, 8.497], [8.546, 9.056, 5.331], [3.767, 6.858, 11.902], [4.771, 2.083, 7.227], [7.656, 3.997, 5.636], [1.099, 5.127, 9.649], [1.164, 9.407, 5.493], [3.706, 4.853, 7.827], [9.131, 0.048, 5.734], [4.925, 4.874, 8.926], [3.899, 6.18, 6.891], [8.062, 3.466, 10.104], [9.299, 10.493, 7.363], [8.015, 3.207, 11.702], [6.025, 10.284, 12.467], [7.179, 9.774, 16.346], [9.624, 7.906, 7.45], [10.158, 9.815, 11.044], [2.217, 6.927, 12.259], [7.59, 0.148, 12.386], [4.707, 9.924, 10.281], [0.422, 7.996, 5.085], [2.491, 0.806, 10.136], [6.412, 6.185, 10.831], [5.294, 6.291, 9.646], [3.931, 3.467, 6.995], [6.352, 2.299, 7.095], [4.395, 0.877, 6.184], [0.125, 0.099, 5.027], [2.744, 9.601, 5.234], [8.203, 10.145, 13.824], [2.143, 0.889, 11.732], [9.46, 7.758, 5.815], [0.132, 8.519, 11.863], [7.792, 2.586, 6.441], [8.871, 6.288, 5.594], [6.819, 4.084, 12.336], [7.668, 1.722, 12.164], [6.818, 6.327, 13.598], [8.246, 1.367, 5.452], [4.635, 9.703, 11.88], [8.867, 2.793, 7.652], [2.357, 2.239, 12.561], [2.251, 5.004, 8.526], [7.91, 5.144, 7.976], [0.741, 7.084, 11.602], [3.472, 9.816, 8.007], [10.459, 9.545, 9.486], [1.411, 2.538, 18.546], [0.343, 7.815, 18.184], [0.964, 9.526, 23.883], [2.828, 7.903, 18.35], [-0.056, 2.436, 19.987], [8.16, 4.103, 18.078], [2.86, 4.178, 18.086], [6.206, 6.027, 23.886], [5.58, 7.696, 18.348], [5.404, 0.959, 18.043], [1.278, 7.775, 22.066], [9.022, 9.53, 23.834], [9.018, 6.034, 23.841], [0.26, 0.779, 18.026], [7.919, 2.603, 20.248], [5.059, 0.778, 23.455], [3.809, 4.285, 21.873], [7.651, 6.031, 22.364], [5.21, 9.601, 19.87], [4.167, 7.752, 19.798], [3.809, 0.778, 21.868], [6.534, 4.28, 22.07], [6.688, 6.043, 18.388], [6.533, 0.779, 22.07], [2.688, 5.966, 20.109], [3.765, 6.038, 23.831], [5.24, 5.921, 19.929], [7.906, 0.839, 18.354], [5.063, 4.279, 23.458], [4.122, 0.808, 19.815], [6.533, 7.779, 22.073], [4.086, 4.264, 19.758], [1.282, 0.778, 22.066], [9.061, 0.779, 21.88], [9.02, 2.529, 23.835], [6.208, 9.529, 23.886], [1.279, 4.281, 22.061], [2.397, 9.527, 22.35], [3.766, 9.53, 23.823], [9.314, 0.739, 19.759], [1.466, 9.51, 18.504], [-0.184, 0.777, 23.461], [9.06, 4.281, 21.881], [5.058, 7.778, 23.459], [-0.05, 9.565, 19.933], [-0.183, 4.278, 23.462], [8.499, 4.946, 15.207], [-0.186, 7.776, 23.464], [2.664, 9.621, 20.213], [0.963, 6.024, 23.884], [7.901, 9.492, 20.157], [0.963, 2.531, 23.877], [5.264, 2.534, 20.062], [2.691, 2.579, 20.21], [6.717, 2.512, 18.628], [2.399, 6.029, 22.353], [7.649, 9.529, 22.362], [3.766, 2.53, 23.822], [9.348, 4.303, 19.812], [6.207, 2.529, 23.882], [1.03, 2.656, 16.467], [0.85, 1.08, 14.582], [7.651, 2.529, 22.361], [9.356, 7.782, 19.702], [2.398, 2.53, 22.348], [2.795, 0.882, 18.276], [9.85, 9.854, 16.041], [9.061, 7.776, 21.88], [7.93, 5.936, 20.123], [1.436, 6.088, 18.354], [6.683, 9.466, 18.381], [3.808, 7.777, 21.87], [4.715, 9.267, 16.679], [1.193, 7.171, 14.522], [3.622, 8.111, 14.671], [9.122, 2.058, 15.817], [3.922, 0.616, 16.61], [3.364, 8.265, 16.218], [6.341, 5.958, 16.273], [4.128, 4.402, 16.393], [0.5, 5.555, 16.432], [0.289, 4.248, 18.38], [-0.003, 1.128, 15.988], [3.845, 2.418, 15.782], [5.503, 4.17, 18.082], [1.607, 5.773, 15.117], [0.827, 4.354, 13.923], [-0.031, 6.07, 19.93], [8.395, 9.301, 15.332], [9.621, 3.998, 16.442], [2.88, 6.37, 16.511], [3.079, 4.647, 14.764], [8.018, 7.746, 18.208], [2.222, 2.782, 14.421], [4.559, 5.583, 12.542], [2.22, 9.639, 16.457]]}, "run_times": ["melt and quench of 2 cells with the learned potential PET-MAD, 64 runs (168 atoms): 1,994 to 5,073 s each on 4 vCPUs (AMD EPYC, Intel Xeon).", "r²SCAN relaxation, 128 runs (168 atoms): 128 to 999 s each on 16 vCPUs (AMD EPYC, Intel Xeon).", "HSE06 single point, 4 runs (168 atoms): 721 to 1,553 s each on 16 vCPUs (AMD EPYC, Intel Xeon)."]}